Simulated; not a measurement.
{"material": "NiAl(110) on Al₂O₃(0001) (corundum structure)", "family": "metal films on oxides and halides", "design": {"metal": "NiAl(110)", "substrate": "Al2O3(0001)"}, "interface": "NiAl(110) on Al₂O₃(0001) (corundum structure)", "metal_structure": "caesium chloride", "model": "A clean film on a clean face, at 0 K. It is strained to a common cell with at least six of its atoms to a layer, and never to a smaller one or a multiple of that, even where the two lattices match, so it usually meets the face at many different sites. The work of adhesion is the work to part them, or twice the metal's surface energy if that is less. The contact angle follows from it by the Young–Dupré equation.", "method": "r²SCAN+rVV10 with PAW at 450 eV, in the DFT code. The learned potential PET-MAD searched for the face's reconstruction and the film's placing, and DFT relaxed the lowest that it found, with the ceramic's lower half held and the film's outer layers rigid. There is no dipole correction. Each material's crystal and surface energy, and an insulator's band edges, were calculated once beforehand, and aren't among this design's timed runs.", "check_against_measurements": {"summary": "The work of adhesion was compared with published wetting, mostly read at second hand (Harding 1970, Ogino 1973, Li 1992, Gladkikh 2015, and others). Nearly all is of liquid drops, whose works were divided by 0.78, the median ratio of the liquids' measured tensions to the calculated surface energies. On 46 pairs, changes were 0.73 J/m² off, against 0.84 for predicting none, but changes of substrate alone were no better than predicting none, and Fe, Co and Ni on silica came out about 1 J/m² too low. So the least change is supported only for a change of metal. A single contact angle, fitted to all pairs, does better, at 0.60. Pairs that reacted in the laboratory were left out, though some are allowed here, such as Ti on MgO. The angle was not scored, and the height and the barrier are unchecked. Three pairs that were found later, on Y₂O₃ and BaTiO₃, were missed by 0.4 to 0.6 J/m², and leave those figures nearly as they are. Only 16 of the listed crystals were compared, so the rest are unchecked, as are films of Sb, Bi and compounds.", "properties": {"work of adhesion": {"bar": "missed, with an error in a change of 0.73 J/m² where at most 0.45 was allowed, and 73% of signs right where 80% were needed", "least_change_taken_as_resolved": "0.8 J/m²"}}, "failed": {"a work of adhesion's change between two substrates": "an error in a change of 0.68 J/m², against a bar of 0.45 and 0.60 for predicting no change"}}, "warnings": ["The film is perfectly ordered, and none of its elements is let gather at a face. Its contact angle is only formal."], "work_of_adhesion_J_per_m2": 1.44, "work_to_part_J_per_m2": 1.44, "work_to_part_before_sides_relax_J_per_m2": 2.53, "work_to_part_by_PET_MAD_J_per_m2": 1.05, "given_back_as_sides_relax_J_per_m2": {"film": 0.34, "ceramic": 0.74}, "contact_angle_degrees": 106, "metal_surface_energy_J_per_m2": 2.0, "ceramic_surface_energy_mean_of_both_faces_J_per_m2": 2.13, "first_layer_above_highest_ceramic_atom_angstrom": 1.94, "first_layer_to_nearest_ceramic_atom": {"Al–Al": {"least_angstrom": 2.76, "mean_angstrom": 2.8, "film_atoms": 5, "film_atoms_near_the_least": 5, "near_means_within_angstrom": 0.35}, "Al–O": {"least_angstrom": 2.03, "mean_angstrom": 2.29, "film_atoms": 5, "film_atoms_near_the_least": 4, "near_means_within_angstrom": 0.35}, "Ni–Al": {"least_angstrom": 2.3, "mean_angstrom": 2.52, "film_atoms": 5, "film_atoms_near_the_least": 3, "near_means_within_angstrom": 0.35}, "Ni–O": {"least_angstrom": 2.62, "mean_angstrom": 2.99, "film_atoms": 5, "film_atoms_near_the_least": 2, "near_means_within_angstrom": 0.35}}, "in_the_top_angstrom_of_a_cell_of_the_bare_face": "1 Al and 3 O", "area_angstrom2": 58.7, "film_principal_strains": [0.0696, -0.0498], "angle_as_laid_between_film_shortest_in_plane_bond_and_face_shortest_repeat_degrees": 0.0, "k_mesh": [5, 2, 1], "electron_barrier_with_HSE06_edges_eV": 4.59, "ceramic_HSE06_gap_on_its_mesh_eV": 8.16, "barrier_range_over_the_middle_atoms_eV": 0.41, "barrier_definition": "The bulk's HSE06 conduction edge, lined up on the electrostatic potential at the slab's middle atoms, less the slab's r²SCAN+rVV10 Fermi level. The range is the span of those atoms' line-ups. That span is between single sites of a thin, relaxed slab, and isn't the mean's error. In 173 test designs the innermost atoms alone moved the mean by at most about 0.25 eV.", "bulk_HSE06_and_r2SCAN_edges_seconds_on_16_CPUs": 27, "crystals": ["NiAl is indexed in Pm-3m, with a = 2.857 Å, as DFT relaxed it. It started from the Crystallography Open Database's entry 9008802, which PET-MAD relaxed first."], "structure_relaxed_by_PET_MAD": {"cell_angstrom": [[4.752, 0.0, 0.0], [2.376, 12.346, 0.0], [0.0, 0.0, 26.289]], "elements": ["Al", "Al", "Al", "O", "O", "O", "O", "O", "O", "O", "O", "O", "Al", "Al", "Al", "Al", "Al", "Al", "O", "O", "O", "O", "O", "O", "O", "O", "O", "Al", "Al", "Al", "Al", "Al", "Al", "O", "O", "O", "O", "O", "O", "O", "O", "O", "Al", "Al", "Al", "Al", "Al", "Al", "O", "O", "O", "O", "O", "O", "O", "O", "O", "Al", "Al", "Al", "Al", "Al", "Al", "Al", "Al", "Ni", "Ni", "Ni", "Ni", "Ni", "Al", "Al", "Al", "Al", "Al", "Ni", "Ni", "Ni", "Ni", "Ni", "Al", "Al", "Al", "Al", "Al", "Ni", "Ni", "Ni", "Ni", "Ni", "Al", "Al", "Al", "Al", "Al", "Ni", "Ni", "Ni", "Ni", "Ni"], "positions_angstrom": [[4.75, 2.741, 5.5], [2.374, 6.857, 5.5], [4.75, 10.972, 5.5], [3.876, 1.307, 5.658], [1.5, 5.422, 5.658], [3.876, 9.538, 5.658], [1.678, 2.702, 5.659], [4.054, 6.817, 5.659], [6.43, 10.933, 5.659], [1.569, 0.101, 5.658], [3.945, 4.216, 5.658], [6.321, 8.332, 5.658], [7.127, 12.344, 6.536], [2.374, 4.114, 6.536], [4.75, 8.229, 6.536], [2.375, 1.37, 6.803], [4.751, 5.486, 6.803], [2.375, 9.601, 6.803], [5.649, 12.342, 7.804], [0.897, 4.111, 7.804], [3.273, 8.226, 7.804], [3.118, 2.836, 7.804], [5.494, 6.952, 7.804], [3.118, 11.067, 7.804], [0.735, 1.281, 7.804], [3.111, 5.396, 7.804], [5.487, 9.512, 7.804], [4.752, 2.744, 8.661], [2.376, 6.859, 8.661], [4.752, 10.974, 8.661], [-0.008, 0.002, 9.15], [2.374, 4.109, 9.126], [4.756, 8.227, 9.163], [1.44, 2.738, 9.932], [3.834, 6.853, 10.012], [6.2, 10.982, 10.048], [4.012, 4.036, 9.963], [1.656, 8.17, 10.019], [4.028, 12.238, 9.986], [3.975, 1.455, 9.968], [1.67, 5.583, 9.985], [4.02, 9.67, 10.056], [2.33, 1.417, 10.908], [4.783, 5.463, 10.927], [2.365, 9.615, 10.997], [4.714, 2.742, 11.218], [2.391, 6.824, 11.265], [4.712, 11.0, 11.282], [0.834, 1.399, 12.033], [3.291, 5.523, 12.281], [5.575, 9.722, 12.32], [2.989, 0.064, 12.327], [5.459, 4.138, 12.077], [3.021, 8.216, 12.302], [3.126, 2.666, 12.036], [5.525, 6.77, 12.012], [3.118, 10.891, 12.119], [7.13, 12.369, 12.709], [2.329, 4.064, 12.699], [4.768, 8.165, 12.692], [5.473, 2.966, 14.772], [7.152, 0.581, 14.23], [7.393, 7.943, 14.472], [8.797, 5.485, 14.296], [10.518, 10.134, 14.419], [7.842, 3.071, 14.846], [4.751, 0.591, 14.959], [9.761, 7.778, 14.94], [6.425, 5.37, 14.92], [8.145, 10.578, 14.801], [7.121, 4.179, 16.819], [8.582, 1.768, 16.784], [8.996, 9.192, 16.719], [5.722, 6.639, 16.841], [7.614, 11.591, 16.846], [6.229, 1.713, 16.783], [9.999, 11.626, 16.476], [8.093, 6.676, 16.661], [9.484, 4.254, 16.744], [6.625, 9.122, 16.668], [5.465, 2.961, 18.768], [6.89, 0.492, 18.768], [7.366, 7.9, 18.768], [8.791, 5.43, 18.768], [10.692, 10.369, 18.768], [7.841, 2.961, 18.768], [4.514, 0.492, 18.768], [9.742, 7.9, 18.768], [6.415, 5.43, 18.768], [8.316, 10.369, 18.768], [7.128, 4.196, 20.789], [8.554, 1.726, 20.789], [9.029, 9.134, 20.789], [5.702, 6.665, 20.789], [7.603, 11.603, 20.789], [6.178, 1.726, 20.789], [9.979, 11.603, 20.789], [8.078, 6.665, 20.789], [9.504, 4.196, 20.789], [6.653, 9.134, 20.789]]}, "structure_relaxed_by_DFT": {"cell_angstrom": [[4.752, 0.0, 0.0], [2.376, 12.346, 0.0], [0.0, 0.0, 26.289]], "elements": ["Al", "Al", "Al", "O", "O", "O", "O", "O", "O", "O", "O", "O", "Al", "Al", "Al", "Al", "Al", "Al", "O", "O", "O", "O", "O", "O", "O", "O", "O", "Al", "Al", "Al", "Al", "Al", "Al", "O", "O", "O", "O", "O", "O", "O", "O", "O", "Al", "Al", "Al", "Al", "Al", "Al", "O", "O", "O", "O", "O", "O", "O", "O", "O", "Al", "Al", "Al", "Al", "Al", "Al", "Al", "Al", "Ni", "Ni", "Ni", "Ni", "Ni", "Al", "Al", "Al", "Al", "Al", "Ni", "Ni", "Ni", "Ni", "Ni", "Al", "Al", "Al", "Al", "Al", "Ni", "Ni", "Ni", "Ni", "Ni", "Al", "Al", "Al", "Al", "Al", "Ni", "Ni", "Ni", "Ni", "Ni"], "positions_angstrom": [[4.75, 2.741, 5.5], [2.374, 6.857, 5.5], [4.75, 10.972, 5.5], [3.876, 1.307, 5.658], [1.5, 5.422, 5.658], [3.876, 9.538, 5.658], [1.678, 2.702, 5.659], [4.054, 6.817, 5.659], [6.43, 10.933, 5.659], [1.569, 0.101, 5.658], [3.945, 4.216, 5.658], [6.321, 8.332, 5.658], [7.127, 12.344, 6.536], [2.374, 4.114, 6.536], [4.75, 8.229, 6.536], [2.375, 1.37, 6.803], [4.751, 5.486, 6.803], [2.375, 9.601, 6.803], [5.649, 12.342, 7.804], [0.897, 4.111, 7.804], [3.273, 8.226, 7.804], [3.118, 2.836, 7.804], [5.494, 6.952, 7.804], [3.118, 11.067, 7.804], [0.735, 1.281, 7.804], [3.111, 5.396, 7.804], [5.487, 9.512, 7.804], [4.752, 2.744, 8.661], [2.376, 6.859, 8.661], [4.752, 10.974, 8.661], [-0.003, -0.001, 9.136], [2.377, 4.111, 9.112], [4.758, 8.226, 9.15], [1.444, 2.74, 9.921], [3.835, 6.852, 10.004], [6.21, 10.982, 10.05], [4.016, 4.034, 9.958], [1.657, 8.167, 10.011], [4.034, 12.232, 9.979], [3.984, 1.453, 9.953], [1.671, 5.58, 9.976], [4.024, 9.674, 10.047], [2.34, 1.414, 10.881], [4.785, 5.462, 10.92], [2.374, 9.609, 10.995], [4.727, 2.738, 11.205], [2.389, 6.824, 11.25], [4.723, 10.995, 11.274], [0.851, 1.39, 12.0], [3.292, 5.514, 12.267], [5.579, 9.711, 12.309], [3.011, 0.066, 12.317], [5.474, 4.133, 12.07], [3.031, 8.221, 12.276], [3.134, 2.654, 12.006], [5.53, 6.76, 12.0], [3.134, 10.887, 12.125], [7.153, 12.376, 12.7], [2.347, 4.042, 12.682], [4.77, 8.152, 12.679], [5.442, 2.975, 14.734], [7.203, 0.644, 14.175], [7.384, 7.953, 14.469], [8.791, 5.53, 14.271], [10.479, 10.116, 14.41], [7.809, 3.136, 14.864], [4.801, 0.606, 14.947], [9.753, 7.769, 14.935], [6.415, 5.379, 14.907], [8.11, 10.64, 14.723], [7.078, 4.202, 16.811], [8.543, 1.758, 16.729], [8.959, 9.216, 16.651], [5.692, 6.648, 16.81], [7.54, 11.577, 16.807], [6.201, 1.759, 16.774], [9.924, 11.675, 16.41], [8.061, 6.672, 16.652], [9.443, 4.271, 16.684], [6.589, 9.136, 16.648], [5.418, 2.969, 18.726], [6.844, 0.5, 18.726], [7.319, 7.907, 18.726], [8.745, 5.438, 18.726], [10.646, 10.377, 18.726], [7.794, 2.969, 18.726], [4.468, 0.5, 18.726], [9.695, 7.907, 18.726], [6.369, 5.438, 18.726], [8.27, 10.377, 18.726], [7.082, 4.204, 20.746], [8.507, 1.734, 20.746], [8.982, 9.142, 20.746], [5.656, 6.673, 20.746], [7.557, 11.611, 20.746], [6.131, 1.734, 20.746], [9.933, 11.611, 20.746], [8.032, 6.673, 20.746], [9.458, 4.204, 20.746], [6.606, 9.142, 20.746]]}, "notes_on_the_results": {"warnings": ["The ceramic's top, from which the height is taken, is at its highest Al, and 0.42 Å above the bare face's. Of the atoms in its outer 1 Å, 3 of 3 Al have risen by 0.40 to 0.42 Å, 4 of 9 O have risen by 0.13 to 0.18 Å and 3 of 9 O have sunk by 0.13 Å. The rest have kept their heights within 0.1 Å."]}, "run_times": ["search of a film's placings with PET-MAD (100 atoms): 67 s on 16 vCPUs (AMD EPYC).", "r²SCAN+rVV10 relaxation of a slab, 5 runs (40 to 100 atoms): 44 to 162 s each on 16 vCPUs (AMD EPYC).", "r²SCAN+rVV10 levels of a slab (100 atoms): 31 s on 16 vCPUs (AMD EPYC)."]}